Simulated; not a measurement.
{"formula": "Cd4SeS3", "space_group": "R3m", "property": "large polarons", "method": {"name": "r²SCAN+rVV10, by Fröhlich's model and Feynman's solution of it, from the band masses, the Born charges and the vibrations at Γ, with the response to a field in r²SCAN", "program": "dft", "known_error": "In our tests on six simple semiconductors and halides, the electrons' coupling lay within 20% of the value that follows from measurements in five (listed by Devreese, arXiv:cond-mat/0004497) and was half of it in CuCl (whose measured phonon we took from memory), and holes, edges of d or f bands and compounds of Pb, Bi or Po weren't tested."}, "notes": ["Spin–orbit coupling is left out. Where an edge is made of the levels of Se, other than s levels, it can change that carrier's mass severalfold, and the other values change with the mass.", "Masses are in electron masses, at the polar phonons' energy from each band edge, and α is the Fröhlich coupling. The model leaves out short-range forces, which can trap a carrier whatever its α.", "The remaining notes are on the crystal's structure and ground state.", "The gap in r²SCAN+rVV10 is typically 20 to 30% too narrow, by our tests."], "caution": "Some of these results are doubtful; see the notes after them.", "structure": {"cell": {"a": 4.179, "c": 40.997}, "sites": [["Cd", "3a", 0, 0, 0], ["Cd", "3a", 0, 0, 0.2447], ["Cd", "3a", 0, 0, 0.4964], ["Cd", "3a", 0, 0, 0.7481], ["Se", "3a", 0, 0, 0.3091], ["S", "3a", 0, 0, 0.0617], ["S", "3a", 0, 0, 0.5582], ["S", "3a", 0, 0, 0.8099]], "relaxed_in": "r²SCAN+rVV10", "starting_structure": "a calculated one from the Alexandria database"}, "values": {"electron_frohlich_coupling": 0.479, "electron_polaron_binding_meV": 16, "electron_polaron_mass_m_e": 0.15, "hole_frohlich_coupling": 1.27, "hole_polaron_binding_meV": 44, "hole_polaron_mass_m_e": 1.3, "mean_longitudinal_polar_phonon_meV": 34}, "ground_state": {"method": "r²SCAN+rVV10", "program": "dft", "energy_above_hull_meV_per_atom": 7, "magnetic_order": "none"}, "notes_on_the_results": {"notes": ["ε∞ is 5.76 and ε₀ is 9.18, and 1/ε∞ − 1/ε₀, as a mean over directions, is 0.0648. The longitudinal polar modes that screen most lie between 25 and 36 meV.", "Electrons, at Γ: the conductivity mass is 0.14, and α uses ⟨√m⟩² = 0.14. Summed over the polar modes, α is 0.48, and with a mean phonon of 34 meV the length √(ħ/2mω) is 28.8 Å. The polaron is bound by 16.3 meV, and its mass is 0.15.", "Holes, at Γ: the conductivity mass is 0.97, and α uses ⟨√m⟩² = 0.95, over 2 bands. Summed over the polar modes, α is 1.27, and with a mean phonon of 34 meV the length √(ħ/2mω) is 10.9 Å. The polaron is bound by 43.8 meV, and its mass is 1.3. With the band's anisotropy, the coupling adds to the polaron's mass, to first order, as α = 1.69 would in a round band. By direction and band, the masses run from about 0.14 to 12 or more, so one mass stands for them only roughly.", "Each band within 0.12 eV of an edge is calculated out to 0.4 Å⁻¹ from it, and interpolated smoothly between the calculated directions. The conductivity mass is from the carriers' mean squared speed in those bands, by Boltzmann's weights. Their kT is set to two fifths of the phonons' energy, so that a parabolic band's current would be carried at that energy.", "For the coupling and the range of masses, a band is taken as a parabola in each direction, which understates α and the polaron's mass where it flattens further out. Where it doesn't reach the phonons' energy, the parabola is fitted where it comes nearest to that, and is rough. In the coupling, a split-off band counts by its Boltzmann factor at 300 K, or is left out if it's over 0.04 eV away and flat in some direction. A polaron's mass is the conductivity mass times the factor that Feynman's whole solution gives for the ellipsoid that best fits its band.", "With so narrow a calculated gap, ε∞ and a light band's mass can be far off, and the polarons' values with them.", "The remaining notes are on the crystal's structure and ground state.", "Another structure of this formula, one from Alexandria in space group Pmn2_1, lies 5 meV per atom below the crystal."]}, "run_times": {"this_property": ["r²SCAN+rVV10 finite-difference Γ-point phonons with their ground state (8 atoms, 128 k-points): 8.0 min on 16 vCPUs (Intel Xeon).", "r²SCAN DFPT permittivity and Born charges with their ground state (8 atoms, 128 k-points, 576-point k-mesh for the field's response in a reduced basis): 2.1 min on 16 vCPUs (AMD EPYC).", "r²SCAN+rVV10 single point with band energies, 2 runs (8 atoms, 64 k-points): 22 s (bands at 56 k-points) and 1.9 min (bands at 169 k-points) on 4 vCPUs (Intel Xeon).", "Together these used 2.9 vCPU-hours."]}}